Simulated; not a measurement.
{"material": "amorphous La₄₀Zr₃₂Hf₂₈ oxynitride with 22% N", "family": "amorphous high-κ oxides", "design": {"base": "Zr", "second": "Hf", "second_percent": 28, "third": "La", "third_percent": 40, "fourth": null, "fourth_percent": 0, "nitrogen": 22}, "nominal_atomic_percent": {"Hf": 10.68, "La": 15.26, "N": 13.61, "O": 48.25, "Zr": 12.21}, "method": "One cell of this glass, which learned potentials quenched from the melt and DFT then relaxed. One cell's values scatter about the glass's. Springs kept the hot anions from pairing. So fast a quench leaves more disorder than a real glass has, and the composition may really crystallise or unmix. VASP then calculated the cells in r²SCAN+rVV10 at one k-point, without spin. A cell counts as relaxed if no force is over 0.15 eV/Å. A learned potential proposes how the ions follow a strain or a field, and directions in which it slides are pinned. That can leave one cell's modulus a fifth too high. The moduli are Voigt's averages, an upper bound. Neighbours are counted within 1.32 times the cation's usual distance to its three nearest anions, and their means are over the cations. The mean bond length averages each kind of bond's median. The formation energy is from the elements' crystals and molecules, whose runs had their own cutoff and k-meshes, with no correction. The electrons' responses are plain r²SCAN's. The spectrum is of independent electrons on a finer mesh, with the empty bands raised by HSE06's shift. Tauc's line is fitted where α is 30,000 to 200,000 per cm, and no gap is given where it ends well below the cells' lowest transitions. The index is at 633 nm, from ε∞ in a finite field, with that spectrum's dispersion.", "check_against_measurements": {"summary": "Against measurements on dense films and bulk glasses of oxides and oxynitrides, this method's mean error, and its root-mean-square error in a change, were: density 1% low and 5% (45 cases); Young's modulus 18% low and 21% (29 cases); index 1% high and 3% (34 cases); dielectric constant κ 3% low and 37% (76 cases); Tauc gap 13% low and 23% (31 cases, and 1 with no value). Over amorphous materials of all sorts, they were 1% high and 2% for 50 bond lengths, and 1% high and 13% for 53 coordination numbers. No formation energy or thermal conductivity was compared.", "properties": {"density": {"bar": "met", "least_change_taken_as_resolved": "12%"}, "Young's modulus": {"bar": "missed, with an error in a change of 21% (23% among films), against a bar of 11% and 64% for predicting no change", "least_change_taken_as_resolved": "26%"}, "refractive index": {"bar": "missed, with an error in a change of 4.1% among films, against a bar of 3.5% and 19% for predicting no change", "least_change_taken_as_resolved": "7%"}, "dielectric constant κ": {"bar": "missed, with an error in a change of 37% (45% among films), against a bar of 15% and 90% for predicting no change", "least_change_taken_as_resolved": "57%"}, "Tauc gap": {"bar": "missed, with an error in a change of 23%, against a bar of 9% and 39% for predicting no change", "least_change_taken_as_resolved": "26%"}, "mean bond length": {"bar": "missed, with an error in a change of 2.7% among films, against a bar of 2% and 22% for predicting no change", "least_change_taken_as_resolved": "4%"}, "mean coordination number": {"bar": "missed, with an error in a change of 13% (15% among films), against a bar of 10% and 69% for predicting no change", "least_change_taken_as_resolved": "17%"}}}, "known_limit": "In the comparison with measurements, five of nine films with much La or Zr had a calculated κ of 1.6 to 1.8 times the measured one, though two of LaLuO₃ had a third too little. So a rise in κ that comes from adding either may not be real.", "atoms_in_the_cell": {"Hf": 11, "La": 15, "N": 13, "O": 49, "Zr": 12}, "density_g_per_cm3": 6.731, "youngs_modulus_gpa": 96.445, "mean_coordination": 6.026, "mean_bond_length_angstrom": 2.273, "formation_energy_ev_per_atom": -3.237, "bulk_modulus_gpa": 78.563, "shear_modulus_gpa": 37.226, "failures": [], "structure_from_the_learned_potential": {"cubic_cell_side_angstrom": 11.449, "positions_angstrom": {"Hf": [[5.87, 3.245, 0.35], [8.439, 0.064, 1.185], [10.978, 2.75, 11.275], [7.668, 7.628, 1.412], [0.4, 3.975, 4.293], [1.587, 8.815, 8.052], [3.915, 9.712, 6.074], [7.851, 10.126, 3.838], [7.657, 8.1, 6.939], [5.382, 7.428, 4.323], [4.667, 7.04, 7.745]], "La": [[10.447, 7.949, 10.054], [7.932, 1.633, 9.673], [8.6, 3.057, 2.509], [2.686, 1.286, 0.73], [1.757, 7.077, 4.775], [9.11, 1.947, 6.041], [0.761, 1.707, 8.125], [5.84, 1.088, 6.352], [1.807, 5.492, 10.213], [6.929, 9.473, 9.896], [10.769, 9.77, 6.001], [7.392, 4.787, 8.121], [3.25, 4.116, 6.947], [2.258, 8.922, 0.295], [9.31, 6.314, 4.589]], "N": [[3.97, 8.926, 3.973], [5.605, 8.27, 6.208], [0.087, 7.227, 0.707], [10.285, 1.806, 9.553], [8.804, 10.934, 10.73], [1.87, 9.473, 5.902], [6.653, 8.48, 3.122], [4.235, 5.671, 3.707], [10.376, 1.163, 1.062], [5.431, 8.587, 0.441], [0.118, 5.351, 5.605], [11.395, 10.353, 3.699], [1.041, 4.053, 0.527]], "O": [[9.685, 4.105, 0.582], [0.059, 7.683, 7.444], [8.847, 6.48, 7.033], [6.83, 3.788, 10.188], [3.279, 2.196, 8.379], [1.653, 0.934, 3.057], [3.29, 10.651, 1.855], [8.889, 0.531, 3.274], [4.326, 4.528, 0.405], [4.678, 2.874, 5.198], [3.639, 8.812, 8.012], [9.326, 6.923, 2.238], [0.364, 10.247, 8.891], [8.359, 8.046, 11.059], [6.179, 0.143, 9.066], [1.07, 1.305, 10.622], [7.438, 11.308, 5.422], [4.174, 6.242, 9.575], [7.465, 1.803, 0.672], [3.152, 6.68, 0.857], [8.974, 9.607, 2.078], [10.661, 2.315, 4.238], [1.328, 5.274, 3.008], [7.238, 2.434, 7.531], [6.591, 7.307, 8.591], [8.533, 9.336, 8.099], [6.301, 3.645, 2.349], [1.611, 7.816, 9.777], [8.627, 8.774, 5.197], [11.047, 7.752, 4.167], [3.168, 10.94, 10.432], [3.465, 2.921, 2.499], [6.66, 6.003, 0.876], [6.62, 11.031, 2.284], [1.601, 8.589, 2.609], [1.871, 2.876, 5.319], [4.186, 11.28, 7.321], [10.228, 4.628, 3.204], [10.871, 0.566, 6.567], [10.907, 5.811, 9.572], [7.653, 3.291, 4.683], [5.356, 5.172, 7.059], [1.129, 4.181, 8.174], [9.622, 3.884, 7.356], [4.717, 1.789, 11.057], [0.099, 9.968, 0.494], [6.889, 5.98, 4.602], [3.765, 0.073, 4.723], [2.904, 6.457, 6.832]], "Zr": [[3.152, 1.891, 4.175], [3.159, 4.97, 2.103], [11.082, 5.411, 1.433], [11.001, 0.717, 3.033], [4.976, 6.58, 11.395], [10.857, 11.302, 10.557], [2.122, 10.242, 3.644], [5.893, 4.285, 4.2], [4.221, 0.618, 9.272], [10.926, 8.595, 2.273], [5.123, 9.685, 2.169], [10.932, 5.359, 7.574]]}}, "structure_relaxed_by_dft": {"cubic_cell_side_angstrom": 11.464, "positions_angstrom": {"Hf": [[5.873, 3.222, 0.362], [8.466, 0.071, 1.186], [11.012, 2.746, 11.29], [7.672, 7.669, 1.414], [0.406, 3.981, 4.288], [1.594, 8.843, 8.068], [3.928, 9.717, 6.09], [7.84, 10.162, 3.849], [7.668, 8.075, 6.922], [5.372, 7.451, 4.323], [4.681, 7.035, 7.745]], "La": [[10.479, 7.978, 10.074], [7.94, 1.646, 9.691], [8.624, 3.065, 2.506], [2.666, 1.247, 0.747], [1.754, 7.096, 4.774], [9.097, 1.96, 6.029], [0.742, 1.741, 8.122], [5.792, 1.095, 6.421], [1.819, 5.519, 10.212], [6.969, 9.475, 9.886], [10.754, 9.78, 6.058], [7.397, 4.764, 8.113], [3.249, 4.119, 6.949], [2.241, 8.901, 0.333], [9.316, 6.312, 4.577]], "N": [[3.947, 8.934, 4.002], [5.617, 8.278, 6.219], [0.098, 7.246, 0.719], [10.294, 1.795, 9.583], [8.812, 10.952, 10.745], [1.864, 9.484, 5.916], [6.641, 8.521, 3.128], [4.25, 5.674, 3.698], [10.384, 1.167, 1.071], [5.49, 8.603, 0.436], [0.131, 5.34, 5.617], [11.394, 10.368, 3.73], [1.061, 4.066, 0.521]], "O": [[9.717, 4.101, 0.583], [0.075, 7.695, 7.459], [8.891, 6.462, 7.037], [6.808, 3.794, 10.205], [3.292, 2.151, 8.325], [1.649, 0.934, 3.096], [3.28, 10.653, 1.873], [8.896, 0.533, 3.287], [4.359, 4.55, 0.399], [4.711, 2.874, 5.189], [3.635, 8.787, 8.01], [9.34, 6.951, 2.236], [0.335, 10.27, 8.876], [8.394, 8.074, 11.08], [6.181, 0.153, 9.123], [1.078, 1.32, 10.624], [7.396, 11.348, 5.424], [4.174, 6.248, 9.577], [7.465, 1.796, 0.665], [3.18, 6.693, 0.852], [8.968, 9.628, 2.09], [10.661, 2.34, 4.238], [1.35, 5.277, 3.017], [7.247, 2.439, 7.544], [6.614, 7.292, 8.583], [8.552, 9.328, 8.072], [6.328, 3.656, 2.357], [1.607, 7.842, 9.796], [8.628, 8.79, 5.196], [11.043, 7.761, 4.173], [3.15, 10.919, 10.454], [3.485, 2.903, 2.467], [6.683, 6.037, 0.893], [6.622, 11.055, 2.262], [1.579, 8.61, 2.636], [1.895, 2.901, 5.298], [4.22, 11.24, 7.382], [10.256, 4.645, 3.195], [10.866, 0.581, 6.577], [10.918, 5.828, 9.589], [7.717, 3.39, 4.682], [5.377, 5.163, 7.044], [1.139, 4.189, 8.212], [9.666, 3.853, 7.383], [4.677, 1.787, 11.088], [0.09, 9.983, 0.48], [6.904, 6.032, 4.629], [3.778, 0.073, 4.767], [2.94, 6.453, 6.802]], "Zr": [[3.177, 1.894, 4.168], [3.175, 4.964, 2.09], [11.112, 5.417, 1.429], [11.005, 0.719, 3.061], [5.003, 6.579, 11.402], [10.869, 11.319, 10.539], [2.112, 10.26, 3.674], [5.919, 4.316, 4.214], [4.211, 0.609, 9.32], [10.92, 8.612, 2.293], [5.133, 9.706, 2.156], [10.932, 5.374, 7.587]]}}, "run_times": ["melt and quench on the learned potential PET-MAD-S 1.6 (with VASP's single points, to correct its pressure), 6 runs (97 to 102 atoms): 5,300 to 6,584 s each on 4 vCPUs (AMD EPYC, Intel Xeon).", "r²SCAN+rVV10 relaxation in VASP, 6 runs (97 to 102 atoms): 412 to 805 s each on 16 vCPUs (AMD EPYC, Intel Xeon).", "r²SCAN response to a field in VASP, 4 runs (97 to 102 atoms): 2,368 to 4,978 s each on 16 vCPUs (AMD EPYC, Intel Xeon).", "r²SCAN+rVV10 force constants in VASP, 4 runs (97 to 102 atoms): 975 to 1,691 s each on 16 vCPUs (AMD EPYC).", "r²SCAN+rVV10 elastic constants in VASP, 6 runs (97 to 102 atoms): 1,676 to 3,896 s each on 16 vCPUs (AMD EPYC, Intel Xeon).", "HSE06 levels in VASP, 4 runs (97 to 102 atoms): 441 to 666 s each on 16 vCPUs (AMD EPYC).", "r²SCAN optical spectrum in VASP, 4 runs (97 to 102 atoms): 1,151 to 1,891 s each on 16 vCPUs (AMD EPYC)."]}